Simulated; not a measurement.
{"formula": "Na6GaF12", "space_group": "R-3", "property": "magnetic ground state among collinear orders", "method": {"name": "r²SCAN", "program": "dft", "known_error": "On insulators without a U in our tests, it told rightly whether a magnet has a net moment or is an antiferromagnet in 124 of 135, missed measured ordered moments by 0.4 μB on average, and gave an order to 9 of 22 that really have none. Its competing phases and elements may have used any of our builds. Put on one zero, their energies agreed within 0.13 meV per atom in nine of ten, but about one magnetic run in fifty ended in another state."}, "notes": ["The moments are spins alone, and a site's is that within a sphere whose radius is about 0.4 of its atom's shortest bond.", "A label such as F2 counts that element's sites, in the structure's order.", "Where the moments lie on non-metals, the gap in r²SCAN can be far narrower than a hybrid functional's."], "caution": "Some of these results are doubtful; see the notes after them.", "values": {"magnetic_order": "ferromagnetic", "kind_of_order_is_decided_in_this_method": true, "net_moment_μB_per_formula_unit": 3.0, "magnetisation_T": 0.14, "site_moments_μB": {"F2": 0.49}, "list_of_orders": [{"order": "parallel spins", "energy_meV_per_magnetic_atom": 0}, {"order": "spins opposed in 1/3 of the F2–F2 pairs at 2.89 Å, 1/3 at 3.71 Å and 1/3 at 4.70 Å", "energy_meV_per_magnetic_atom": 1.0}, {"order": "spins opposed in 1/3 of the F2–F2 pairs at 2.89 Å, 2/3 at 3.71 Å and 2/3 at 4.70 Å", "energy_meV_per_magnetic_atom": 1.0}, {"order": "spins opposed in 1/3 of the F2–F2 pairs at 2.89 Å, 2/3 at 3.71 Å and all at 4.70 Å", "energy_meV_per_magnetic_atom": 1.0}]}, "structure": {"cell": {"a": 9.693, "c": 9.13}, "sites": [["Na", "18f", 0.0564, 0.474, 0.3256], ["Ga", "3a", 0, 0, 0], ["F", "18f", 0.0419, 0.1819, 0.8883], ["F", "18f", 0.08, 0.2497, 0.3936]], "relaxed_in": "r²SCAN", "starting_structure": "a calculated one from the Alexandria database"}, "ground_state": {"method": "r²SCAN", "program": "dft", "energy_above_hull_meV_per_atom": 31}, "notes_on_the_results": {"notes": ["By their coarse meshes of k-points, the list's energies can be several meV off.", "This is the lowest state found from 16 collinear starts. The list's distances and energies, per magnetic atom, are from rougher runs with fewer k-points, on the structure relaxed from parallel spins. With the full k-points, and relaxed only where that promised a gain, the best other state lies 0.9 meV per magnetic atom higher. The list leaves out further states, from +1.9 up. The atoms that count as magnetic here are half of the F."]}}